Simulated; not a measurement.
{"formula": "Sc2CrGa3", "space_group": "P6_3/mmc", "property": "optical response and colour of a metal", "method": {"name": "r²SCAN", "program": "dft", "known_error": "In our tests on 21 metals, its reflectance near 633 nm missed the measured one by 4 percentage points in the median, but by 19 to 28 in copper, TiN and AuAl₂, and in an earlier test by 38 in VN."}, "notes": ["The spectrum is that of independent particles, without local fields or spin–orbit coupling. The free electrons' damping isn't calculated, but taken as 0.1 eV. The transitions between bands are smeared by 0.1 eV, and their lifetimes, which would smooth peaks and dips, are left out.", "A reflectance is a flat surface's at normal incidence, and the colour is that of its mirror reflection in daylight. They and ε are means over polarisations. The film is free-standing and has that mean ε, and the sunlight is AM1.5G. The sphere is far smaller than the wavelength, and a value for a range is a mean over photon energy.", "These are the figures of the magnetic order that is given, and can change much with that order. The plasma energy and colour can be far off if the moments are false.", "The lowest plasmon is taken as the first energy at which ε₁ rises through zero with an ε₂ under 2, or under 5 if that zero is sharp. The strongest peak of energy loss can lie far higher. Over 8 eV ε₁ often grazes zero, so the plasmon can be many eV wide, and another zero could have counted. Its energy hasn't been tested against measurement.", "The remaining notes are on the crystal's structure and ground state.", "r²SCAN puts the magnetic metals Cr, Fe and Co too low in energy beside many of their compounds, so one that has been made can seem unstable, most of all where that element is among its competing phases.", "r²SCAN can give a metal moments that are too large, or that the real one lacks, and can choose the wrong order."], "structure": {"cell": {"a": 5.357, "c": 8.303}, "sites": [["Sc", "4f", "1/3", "2/3", 0.0563], ["Cr", "2a", 0, 0, 0], ["Ga", "6h", 0.8304, 0.6608, 0.25]], "relaxed_in": "r²SCAN", "starting_structure": "a calculated one from the Alexandria database"}, "values": {"unscreened_plasma_energy_of_free_electrons_eV": 2.18, "least_unscreened_plasma_energy_over_polarisations_eV": 1.98, "polarisation_of_plasmon_and_onset": "across c", "lowest_plasmon_eV": 14.89, "interband_onset_eV": null, "reflectance_percent": {"450 nm": 50, "550 nm": 49, "633 nm": 53, "650 nm": 54}, "permittivity_at_633_nm": {"ε1": 1.2, "ε2": 21}, "interband_ε2": {"0.5 eV": 18, "0.75 eV": 40, "1 eV": 47, "1.25 eV": 29, "1.5 eV": 30, "2 eV": 20, "3 eV": 13, "5 eV": 13}, "colour_CIELAB": {"L*": 76, "a*": 1, "b*": 1, "C*": 1}, "sunlight_absorbed_by_an_opaque_piece_percent": 45, "daylight_through_a_10_nm_film_percent": 24, "width_of_hyperbolic_range_eV": 0.0, "absorption_of_a_small_sphere_in_water_um2_per_um3": {"400 to 700 nm": 14, "700 to 1350 nm": 4.1}, "mean_interband_ε2_from_800_to_2500_nm": 35}, "ground_state": {"method": "r²SCAN", "program": "dft", "energy_above_hull_meV_per_atom": 21, "magnetic_order": "ferromagnetic"}, "notes_on_the_results": {"notes": ["The free electrons' plasma energy is 2.18 eV (2.3 across c and 2.0 along c). The plasmon is given for light polarised across c, where the crystal conducts best. That polarisation's ε₁ first rises through zero at 0.34 eV, but with an ε₂ of 35 that is too damped to count as a plasmon. The lowest zero that is sharp, or has little loss, is the plasmon at 14.89 eV.", "Up to 8 eV, the mean ε₂ of the transitions between bands has local peaks of 52 at 0.9 eV and 15 at 4.8 eV. For light polarised across c, the ε₂ of the transitions between bands is already over 1 at 0.3 eV, the lowest energy that is looked at, so no onset is given. A clear window, in which it stays under 1 just above the plasmon, is looked for only where the plasmon lies under 5 eV.", "At 633 nm, by axis, ε is −0.41 + 20i across c and 4.3 + 22i along c.", "The absorption of a small sphere of it in water has no strong, clear peak between 0.5 and 5 eV, but rises to 42 μm² per μm³ by 5 eV. The sphere's plasmon needs ε₁ near −3.5 and a small ε₂.", "From 3.37 eV to 3.78 eV, ε₁ is negative for one polarisation and positive for another, and that is the widest of several such stretches. But to count as hyperbolic it has to be larger in size than ε₂ in both, and no such range is 0.05 eV wide. Within that stretch it comes nearest at 3.60 eV, where ε is −0.91 + 12i across c and 3.1 + 11i along c."]}, "run_times": {"this_property": ["r²SCAN single point with independent-particle optics (12 atoms, 486 k-points, 172 bands, k·p interpolation between the k-points, spin-polarised): 61 s on 16 vCPUs (AMD EPYC)."]}}